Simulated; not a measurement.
{"formula": "LiMg2RuH7", "space_group": "P6_3/mmc", "property": "point defect", "of": {"defect": "interstitial Ru"}, "method": {"name": "DD-RSH-CAM supercell at one k-point, with the atoms held where r²SCAN left them after a search in PBEsol, and corrected for its size", "program": "VASP 6.6.1, with our DFT code for the band gap and the permittivities, and pydefect 0.10.1 for the correction"}, "notes": ["Charges from +4 to −4 were calculated, in a supercell of 88 atoms whose images lie 9.4 Å apart. There, at one mean-value k-point, away from Γ, VASP relaxed 24 defect structures with PBEsol, and then, with r²SCAN, the best at each charge that the defect held. A relaxation stops, often at its first step in the second functional, once it is predicted to gain under 4 meV more in the first or 8 meV in the second, and that gain is counted. One that runs out of steps may have up to 50 meV left. The size correction (after Kumagai and Oba) uses a static permittivity of 6 to 22 by axis.", "Where Ru has a partly filled d or f shell, its levels are less sure, since its structures and spins come from semilocal functionals, and a hybrid too can misplace such a shell.", "No charge more positive than +4 was calculated, though it may reach one, so a level may be missing. Each charge's spin was chosen at a k-point that splits degenerate levels, and in PBEsol unless another came close there, so a higher one may be the true one. Only its likeliest places were calculated, so a lower one may have been missed. Only the nearest neighbours are listed, so longer bonds may be left out.", "The remaining notes are on the crystal's structure and ground state.", "The gap in r²SCAN is typically 20 to 30% too narrow, by our tests."], "caution": "Some of these results are doubtful; see the notes after them.", "values": {"host_band_gap_eV": 6.05, "stable_charges": null, "transition_levels": [{"charges": "+4/+2", "above_valence_band_eV": 2.64, "below_conduction_band_eV": 3.41}, {"charges": "+2/+1", "above_valence_band_eV": 3.58, "below_conduction_band_eV": 2.47}, {"charges": "+1/0", "above_valence_band_eV": 4.26, "below_conduction_band_eV": 1.79}, {"charges": "0/-4", "above_valence_band_eV": null, "below_conduction_band_eV": null}]}, "structure": {"cell": {"a": 4.676, "c": 10.605}, "sites": [["Li", "2b", 0, 0, 0.25], ["Mg", "4f", "1/3", "2/3", 0.0755], ["Ru", "2a", 0, 0, 0], ["H", "2c", "1/3", "2/3", 0.25], ["H", "12k", 0.1658, 0.3316, 0.5951]], "relaxed_in": "r²SCAN", "starting_structure": "a measured one, of the deuterated compound, from the Crystallography Open Database"}, "ground_state": {"method": "r²SCAN", "program": "our DFT code", "energy_above_hull_meV_per_atom": 0, "magnetic_order": "none"}, "notes_on_the_results": {"notes": ["VASP then ran DD-RSH-CAM on nine of the defect's structures and on the perfect cell, with the atoms held. Those are the states that were stable in r²SCAN or might become so, with any other spin that lay lowest in PBEsol but that neither of the two could hold, and the hybrid hasn't tested any other charge. The valence-band top is the perfect cell's highest level, moved by r²SCAN's step from its k-point to the true top, and the gap of 6.0 eV is DD-RSH-CAM's by our DFT code. DD-RSH-CAM's share of exact exchange falls from 100% at short range to 25% at long range, which is the inverse of the crystal's electronic permittivity, and is half way between at 0.4 Å. Where a band edge is made of d levels whose shell isn't full, DD-RSH-CAM's gap can be far too wide: by 1 to 3 eV in the monoxides from MnO to NiO (Liu et al., 2020, J. Phys.: Condens. Matter 32, 015502). In our tests it is 0.7 eV too wide in TiO₂, whose shell is empty, and in LiCoO₂, whose cobalt has no moment, it is 6.5 eV where HSE06 gives 4.2.", "The study in r²SCAN has these doubts. The closed shell at a charge of −2 came out unstable beside a stable open one, from whose structure it wasn't started. So a lower form or spin of it may have been missed, and its energy and levels aren't settled. The hybrid ran only on its structures, so a level beside a charge of −2 isn't settled here either.", "As the Fermi level rises through the gap, the defect's charge seems to go from +4 to +2, then +1, then 0, then −4. (+4/+2) lies 2.64 eV above the valence-band top and 3.41 eV below the conduction-band bottom. It takes more than one electron at once (negative U), and there the charge +3 lies 0.72 eV higher. (+2/+1) lies 3.58 eV above the valence-band top and 2.47 eV below the conduction-band bottom. (+1/0) lies 4.26 eV above the valence-band top and 1.79 eV below the conduction-band bottom. (0/−4) isn't settled, and came out 4.91 eV above the valence-band top and 1.14 eV below the conduction-band bottom. It takes more than one electron at once (negative U), and there the charge −1 lies 0.21 eV higher, −2 lies 1.11 eV higher and −3 lies 0.04 eV higher.", "Counting from the valence-band top, the study from r²SCAN's energies, in HSE06's gap of 4.5 eV, has (+4/+2) at 1.94 eV; (+2/+1) at 2.79 eV; (+1/0) at 3.31 eV; (0/−3) at 3.81 eV; (−3/−4) at 4.09 eV. That puts (+4/+2) 2.60 eV, (+2/+1) 1.76 eV, (+1/0) 1.24 eV, (0/−3) 0.74 eV and (−3/−4) 0.45 eV below HSE06's conduction-band bottom. Not all of that study's levels are settled.", "At a charge of +2, it has 5 H at 1.59 to 1.80 Å. At a charge of +1, with one unpaired electron and 86% of the atoms' spin on one Ru, it has 5 H at 1.73 to 1.81 Å. At a charge of 0, with two unpaired electrons and 77% of the atoms' spin on one Ru, it has 5 H at 1.73 to 1.88 Å. At a charge of +4, it has 6 H at 1.59 to 1.84 Å, and one H atom has moved 2.2 Å towards it. At a charge of −4, it has 5 H at 1.61 to 1.75 Å, and 2 Li atoms have moved 0.8 to 1.0 Å off their sites."], "on_the_method": {"known_error": "This sort of defect wasn't checked systematically, but donors' levels deeper than 0.1 eV were 0.4 eV from measured ones on average, and anion vacancies' 0.2 eV."}}, "run_times": {"this_property": ["Our DFT code, r²SCAN DFPT permittivity and Born charges with their ground state (22 atoms, 75 k-points, further k-points of its own for the field's response): 11 s on 16 vCPUs (AMD EPYC).", "Our DFT code, RPA@r²SCAN dielectric matrix at one q-point with its ground state (22 atoms, 4 k-points, 838 empty bands, 150 eV screening cutoff): 17 s on 16 vCPUs (Intel Xeon).", "Our DFT code, DD-RSH-CAM single point (22 atoms, 32 k-points): 37 s on 16 vCPUs (Intel Xeon).", "Our DFT code, DD-RSH-CAM's screened stand-in single point with band energies (22 atoms, 32 k-points, bands at 1 k-point): 37 s on 16 vCPUs (Intel Xeon).", "Our DFT code, r²SCAN single point (22 atoms, 75 k-points): 7 s on 4 vCPUs (Intel Xeon).", "Our DFT code, HSE06 single point with band energies (22 atoms, 32 k-points, bands at 1 k-point): 15 s on 16 vCPUs (Intel Xeon).", "Our DFT code, r²SCAN single point with band energies (22 atoms, 108 k-points, bands at 4 k-points): 9 s on 4 vCPUs (Intel Xeon).", "Our DFT code, r²SCAN DFPT Γ-point phonons, permittivity and Born charges with their ground state (22 atoms, 75 k-points, further k-points of its own for the field's response): 27 s on 16 vCPUs (AMD EPYC).", "pydefect, finite-size charge corrections, 38 runs: 2 to 4 s each on 4 vCPUs, summing to 1.9 min.", "Its runs, timed or not, include those on the perfect crystal, and the semilocal search for the defect's structures."]}}